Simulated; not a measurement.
{"material": "β-In₀.₂₅Ga₁.₇₅O₃/β-Al₀.₂₅Ga₁.₇₅O₃ on β-In₀.₂₅Ga₁.₇₅O₃(010)", "family": "junctions of β-Ga₂O₃'s alloys", "design": {"substrate": "beta-In0.25Ga1.75O3", "face": "010", "first": "beta-In0.25Ga1.75O3", "second": "beta-Al0.25Ga1.75O3"}, "junction": "β-In₀.₂₅Ga₁.₇₅O₃/β-Al₀.₂₅Ga₁.₇₅O₃ on β-In₀.₂₅Ga₁.₇₅O₃(010)", "structure": "β-gallia", "substrate": "β-In₀.₂₅Ga₁.₇₅O₃", "face": "(010)", "method": {"program": "dft", "version": "0.2.0 for most permittivities and relaxations of superlattices", "settings": "PAW at 520 eV. Each layer is relaxed in r²SCAN as a strained bulk crystal. Its band edges are those of a dielectric-dependent hybrid, which is PBE0 with its share of exact exchange set once to the inverse of the layer's electronic permittivity in r²SCAN. r²SCAN adds the shifts from a finer k-mesh and from spin–orbit coupling. The potentials at the atoms of an r²SCAN superlattice line up the two layers, whose middles are held while the interfaces relax, and the barriers are the mean of its two interfaces'."}, "check_against_measurements": {"summary": "The barrier for electrons was compared with 10 measured junctions of β-(Al,Ga)₂O₃ on β-Ga₂O₃ (Bhuiyan et al., 2020, 2021 and 2023; Wakabayashi et al., 2018), each a valence offset from photoemission plus measured gaps, with up to 52% Al, which was rounded to eighths. Its mean error was 0.07 eV in a value and 0.12 eV in a change between two junctions, but nine of the ten come from one laboratory and are uncertain by 0.15 to 0.2 eV, and four are on (100), which isn't offered here since its calculated value depends by up to 0.2 eV on where the alloy's cell is cut. The barrier for holes, on which the type of alignment rests, failed its check, and the face's effect, alloys with In or more Al, other substrates and the gaps are unchecked.", "properties": {"barrier for electrons": {"bar": "met", "least_change_taken_as_resolved": "0.2 eV"}}, "failed": {"barrier for holes": "an error in a change of 0.133 eV, against a bar of 0.06 and 0.125 for predicting no change"}}, "warnings": "An alloy is one small ordered cell, the interfaces are undoped, and the atoms don't vibrate. Whether a layer could be grown, or would relax its strain, separate or take another structure, is untested.", "definitions": "The barrier for electrons is the second layer's conduction edge less the first's, and that for holes is the first's valence edge less the second's. Of the four methods, the last is the result, and the only one that the check against measurements speaks of. The substrate only sets the lattice in the plane. Strain is positive under tension, against a lattice that in an alloy is interpolated linearly between calculated ones.", "barriers_from_the_first_layer_into_the_second_eV": {"r²SCAN": {"electrons": 0.371, "holes": -0.164}, "HSE06": {"electrons": 0.369, "holes": -0.159}, "dielectric-dependent hybrid": {"electrons": 0.403, "holes": -0.104}, "that hybrid with spin–orbit coupling": {"electrons": 0.403, "holes": -0.104}}, "calculated_alignment": "staggered (type II)", "layers": [{"material": "β-In₀.₂₅Ga₁.₇₅O₃", "is_an_ordered_model_of_an_alloy": true, "strains_along_the_cell_vectors_in_the_plane_percent": [0.0, 0.0], "principal_strains_in_the_plane_percent": [0.0, 0.0], "strain_along_the_growth_percent": 0.03, "mean_bonds_A": {"In–O": 2.141, "Ga–O": 2.011, "Ga–O in tetrahedra": 1.848}, "electronic_permittivity_r2scan": 3.82, "share_of_exact_exchange": 0.262, "orbitals_of_the_edges_r2scan": {"valence": {"O 2p": 0.984, "Ga 3d": 0.011}, "conduction": {"O 2s": 0.308, "O 2p": 0.015, "In 5s": 0.106, "Ga 4s": 0.559, "Ga 4p": 0.011}}, "gap_eV": {"r²SCAN": 2.782, "HSE06": 3.912, "dielectric-dependent hybrid": 4.746, "that hybrid with spin–orbit coupling": 4.747}, "structure_before_relaxing_A": {"symbols": ["O", "O", "O", "O", "O", "O", "O", "O", "O", "O", "O", "O", "In", "Ga", "Ga", "Ga", "Ga", "Ga", "Ga", "Ga"], "cell": [[5.861, 0.0, 0.0], [-2.865968, 12.101253, 0.0], [0.0, 0.0, 3.086]], "positions": [[0.171825, 1.996707, 0.0], [2.803931, 2.093517, 0.0], [0.084757, 6.002222, 0.0], [2.910275, 6.099032, 0.0], [0.191102, 10.007736, 0.0], [2.823207, 10.104546, 0.0], [4.343259, 0.048405, 1.543], [1.624086, 3.95711, 1.543], [4.256191, 4.05392, 1.543], [-1.261159, 8.047333, 1.543], [1.370947, 8.144143, 1.543], [-1.348227, 12.052848, 1.543], [3.046217, 4.114426, 0.0], [-0.051185, 7.986827, 0.0], [1.381799, 1.9362, 1.543], [1.613233, 10.165053, 1.543], [4.401558, 1.089113, 0.0], [-1.406526, 11.01214, 0.0], [0.026458, 4.961514, 1.543], [2.968574, 7.139739, 1.543]]}, "structure_after_relaxing_A": {"symbols": ["O", "O", "O", "O", "O", "O", "O", "O", "O", "O", "O", "O", "In", "Ga", "Ga", "Ga", "Ga", "Ga", "Ga", "Ga"], "cell": [[5.861, 0.0, 0.0], [-2.865968, 12.101253, 0.0], [0.0, 0.0, 3.086981]], "positions": [[0.136097, 1.854593, 0.0], [2.745886, 1.959608, 0.0], [0.1395, 6.067991, 0.0], [2.956919, 6.281229, 0.0], [0.186594, 10.015025, 0.0], [2.810455, 10.108569, 0.0], [4.326819, 0.004316, 1.54349], [1.513977, 3.885846, 1.54349], [4.414574, 4.054143, 1.54349], [-1.205242, 8.082825, 1.54349], [1.381438, 8.207431, 1.54349], [-1.386282, 11.984936, 1.54349], [3.024133, 4.14363, 0.0], [-0.011925, 8.022356, 0.0], [1.319384, 1.822645, 1.54349], [1.597009, 10.188692, 1.54349], [4.357974, 1.011979, 0.0], [-1.42324, 10.978329, 0.0], [0.061855, 5.051211, 1.54349], [3.004398, 7.287177, 1.54349]]}}, {"material": "β-Al₀.₂₅Ga₁.₇₅O₃", "is_an_ordered_model_of_an_alloy": true, "strains_along_the_cell_vectors_in_the_plane_percent": [1.31, 1.95], "principal_strains_in_the_plane_percent": [1.17, 2.32], "strain_along_the_growth_percent": -1.17, "mean_bonds_A": {"Al–O": 1.955, "Ga–O": 2.008, "Ga–O in tetrahedra": 1.854}, "electronic_permittivity_r2scan": 3.7, "share_of_exact_exchange": 0.27, "orbitals_of_the_edges_r2scan": {"valence": {"O 2p": 0.984, "Ga 4p": 0.006, "Ga 3d": 0.006}, "conduction": {"O 2s": 0.306, "O 2p": 0.026, "Al 3s": 0.04, "Ga 4s": 0.607, "Ga 4p": 0.02}}, "gap_eV": {"r²SCAN": 2.989, "HSE06": 4.122, "dielectric-dependent hybrid": 5.045, "that hybrid with spin–orbit coupling": 5.046}, "structure_before_relaxing_A": {"symbols": ["O", "O", "O", "O", "O", "O", "O", "O", "O", "O", "O", "O", "Al", "Ga", "Ga", "Ga", "Ga", "Ga", "Ga", "Ga"], "cell": [[5.861, 0.0, 0.0], [-2.865968, 12.101253, 0.0], [0.0, 0.0, 2.991827]], "positions": [[0.171825, 1.996707, 0.0], [2.803931, 2.093517, 0.0], [0.084757, 6.002222, 0.0], [2.910275, 6.099032, 0.0], [0.191102, 10.007736, 0.0], [2.823207, 10.104546, 0.0], [4.343259, 0.048405, 1.495914], [1.624086, 3.95711, 1.495914], [4.256191, 4.05392, 1.495914], [-1.261159, 8.047333, 1.495914], [1.370947, 8.144143, 1.495914], [-1.348227, 12.052848, 1.495914], [3.046217, 4.114426, 0.0], [-0.051185, 7.986827, 0.0], [1.381799, 1.9362, 1.495914], [1.613233, 10.165053, 1.495914], [4.401558, 1.089113, 0.0], [-1.406526, 11.01214, 0.0], [0.026458, 4.961514, 1.495914], [2.968574, 7.139739, 1.495914]]}, "structure_after_relaxing_A": {"symbols": ["O", "O", "O", "O", "O", "O", "O", "O", "O", "O", "O", "O", "Al", "Ga", "Ga", "Ga", "Ga", "Ga", "Ga", "Ga"], "cell": [[5.861, 0.0, 0.0], [-2.865968, 12.101253, 0.0], [0.0, 0.0, 2.987702]], "positions": [[0.181142, 2.006636, -0.0], [2.84151, 2.172142, 0.0], [0.075938, 5.980191, 0.0], [2.903141, 6.020747, 0.0], [0.178093, 9.990982, -0.0], [2.82777, 10.147213, 0.0], [4.346178, 0.060769, 1.493851], [1.650901, 3.969195, 1.493851], [4.19636, 4.103343, 1.493851], [-1.277229, 7.987521, 1.493851], [1.385032, 8.133473, 1.493851], [-1.33538, 12.086793, 1.493851], [3.021919, 4.137242, 0.0], [-0.037841, 7.935329, 0.0], [1.422681, 1.946357, 1.493851], [1.593806, 10.186266, 1.493851], [4.413453, 1.128201, 0.0], [-1.403516, 11.016204, 0.0], [0.00418, 4.910825, 1.493851], [2.962186, 7.093103, 1.493851]]}}], "superlattice": {"thicknesses_A": {"β-Al₀.₂₅Ga₁.₇₅O₃": 10.5, "β-In₀.₂₅Ga₁.₇₅O₃": 10.8}, "atoms_held": [2, 5, 9, 12, 16, 19, 22, 25, 29, 32, 36, 39, 44, 47, 50, 53, 58, 61, 64, 67, 71, 74, 78, 81, 85, 88, 93, 96, 100, 103, 107, 110, 113, 116, 121, 124, 127, 130, 135, 138], "structure_before_relaxing_A": {"symbols": ["O", "O", "O", "O", "O", "O", "O", "O", "O", "O", "O", "O", "O", "O", "O", "O", "O", "O", "O", "O", "O", "O", "O", "O", "O", "O", "O", "O", "O", "O", "O", "O", "O", "O", "O", "O", "O", "O", "O", "O", "O", "O", "Al", "Al", "Al", "Al", "Ga", "Ga", "Ga", "Ga", "Ga", "Ga", "Ga", "Ga", "Ga", "Ga", "Ga", "Ga", "Ga", "Ga", "Ga", "Ga", "Ga", "Ga", "Ga", "Ga", "Ga", "Ga", "Ga", "Ga", "O", "O", "O", "O", "O", "O", "O", "O", "O", "O", "O", "O", "O", "O", "O", "O", "O", "O", "O", "O", "O", "O", "O", "O", "O", "O", "O", "O", "O", "O", "O", "O", "O", "O", "O", "O", "O", "O", "O", "O", "O", "O", "In", "In", "In", "Ga", "Ga", "Ga", "Ga", "Ga", "Ga", "Ga", "Ga", "Ga", "Ga", "Ga", "Ga", "Ga", "Ga", "Ga", "Ga", "Ga", "Ga", "Ga", "Ga", "Ga", "Ga", "Ga", "Ga", "Ga"], "cell": [[5.861, 0.0, 0.0], [-2.865968, 12.101253, 0.0], [0.0, 0.0, 21.26139]], "positions": [[0.181142, 2.006636, 0.0], [0.181142, 2.006636, 2.987702], [0.181142, 2.006636, 5.975404], [0.181142, 2.006636, 8.963106], [2.84151, 2.172142, 2.987702], [2.84151, 2.172142, 5.975404], [2.84151, 2.172142, 8.963106], [0.075938, 5.980191, 0.0], [0.075938, 5.980191, 2.987702], [0.075938, 5.980191, 5.975404], [0.075938, 5.980191, 8.963106], [2.903141, 6.020747, 2.987702], [2.903141, 6.020747, 5.975404], [2.903141, 6.020747, 8.963106], [0.178093, 9.990982, 0.0], [0.178093, 9.990982, 2.987702], [0.178093, 9.990982, 5.975404], [0.178093, 9.990982, 8.963106], [2.82777, 10.147213, 2.987702], [2.82777, 10.147213, 5.975404], [2.82777, 10.147213, 8.963106], [4.346178, 0.060769, 1.493851], [4.346178, 0.060769, 4.481553], [4.346178, 0.060769, 7.469255], [1.650901, 3.969195, 1.493851], [1.650901, 3.969195, 4.481553], [1.650901, 3.969195, 7.469255], [1.650901, 3.969195, 10.456957], [4.19636, 4.103343, 1.493851], [4.19636, 4.103343, 4.481553], [4.19636, 4.103343, 7.469255], [-1.277229, 7.987521, 1.493851], [-1.277229, 7.987521, 4.481553], [-1.277229, 7.987521, 7.469255], [-1.277229, 7.987521, 10.456957], [1.385032, 8.133473, 1.493851], [1.385032, 8.133473, 4.481553], [1.385032, 8.133473, 7.469255], [-1.33538, 12.086793, 1.493851], [-1.33538, 12.086793, 4.481553], [-1.33538, 12.086793, 7.469255], [-1.33538, 12.086793, 10.456957], [3.021919, 4.137242, 0.0], [3.021919, 4.137242, 2.987702], [3.021919, 4.137242, 5.975404], [3.021919, 4.137242, 8.963106], [-0.037841, 7.935329, 2.987702], [-0.037841, 7.935329, 5.975404], [-0.037841, 7.935329, 8.963106], [1.422681, 1.946357, 1.493851], [1.422681, 1.946357, 4.481553], [1.422681, 1.946357, 7.469255], [1.593806, 10.186266, 1.493851], [1.593806, 10.186266, 4.481553], [1.593806, 10.186266, 7.469255], [1.593806, 10.186266, 10.456957], [4.413453, 1.128201, 0.0], [4.413453, 1.128201, 2.987702], [4.413453, 1.128201, 5.975404], [4.413453, 1.128201, 8.963106], [-1.403516, 11.016204, 2.987702], [-1.403516, 11.016204, 5.975404], [-1.403516, 11.016204, 8.963106], [0.00418, 4.910825, 1.493851], [0.00418, 4.910825, 4.481553], [0.00418, 4.910825, 7.469255], [2.962186, 7.093103, 1.493851], [2.962186, 7.093103, 4.481553], [2.962186, 7.093103, 7.469255], [2.962186, 7.093103, 10.456957], [0.136097, 1.854593, 12.000448], [0.136097, 1.854593, 15.087429], [0.136097, 1.854593, 18.17441], [2.745886, 1.959608, 12.000448], [2.745886, 1.959608, 15.087429], [2.745886, 1.959608, 18.17441], [2.745886, 1.959608, 0.0], [0.1395, 6.067991, 12.000448], [0.1395, 6.067991, 15.087429], [0.1395, 6.067991, 18.17441], [2.956919, 6.281229, 12.000448], [2.956919, 6.281229, 15.087429], [2.956919, 6.281229, 18.17441], [2.956919, 6.281229, 0.0], [0.186594, 10.015025, 12.000448], [0.186594, 10.015025, 15.087429], [0.186594, 10.015025, 18.17441], [2.810455, 10.108569, 12.000448], [2.810455, 10.108569, 15.087429], [2.810455, 10.108569, 18.17441], [2.810455, 10.108569, 0.0], [4.326819, 0.004316, 10.456957], [4.326819, 0.004316, 13.543938], [4.326819, 0.004316, 16.630919], [4.326819, 0.004316, 19.7179], [1.513977, 3.885846, 13.543938], [1.513977, 3.885846, 16.630919], [1.513977, 3.885846, 19.7179], [4.414574, 4.054143, 10.456957], [4.414574, 4.054143, 13.543938], [4.414574, 4.054143, 16.630919], [4.414574, 4.054143, 19.7179], [-1.205242, 8.082825, 13.543938], [-1.205242, 8.082825, 16.630919], [-1.205242, 8.082825, 19.7179], [1.381438, 8.207431, 10.456957], [1.381438, 8.207431, 13.543938], [1.381438, 8.207431, 16.630919], [1.381438, 8.207431, 19.7179], [-1.386282, 11.984936, 13.543938], [-1.386282, 11.984936, 16.630919], [-1.386282, 11.984936, 19.7179], [3.024133, 4.14363, 12.000448], [3.024133, 4.14363, 15.087429], [3.024133, 4.14363, 18.17441], [-0.011925, 8.022356, 12.000448], [-0.011925, 8.022356, 15.087429], [-0.011925, 8.022356, 18.17441], [-0.011925, 8.022356, 0.0], [1.319384, 1.822645, 10.456957], [1.319384, 1.822645, 13.543938], [1.319384, 1.822645, 16.630919], [1.319384, 1.822645, 19.7179], [1.597009, 10.188692, 13.543938], [1.597009, 10.188692, 16.630919], [1.597009, 10.188692, 19.7179], [4.357974, 1.011979, 12.000448], [4.357974, 1.011979, 15.087429], [4.357974, 1.011979, 18.17441], [-1.42324, 10.978329, 12.000448], [-1.42324, 10.978329, 15.087429], [-1.42324, 10.978329, 18.17441], [-1.42324, 10.978329, 0.0], [0.061855, 5.051211, 10.456957], [0.061855, 5.051211, 13.543938], [0.061855, 5.051211, 16.630919], [0.061855, 5.051211, 19.7179], [3.004398, 7.287177, 13.543938], [3.004398, 7.287177, 16.630919], [3.004398, 7.287177, 19.7179]]}, "structure_after_relaxing_A": {"symbols": ["O", "O", "O", "O", "O", "O", "O", "O", "O", "O", "O", "O", "O", "O", "O", "O", "O", "O", "O", "O", "O", "O", "O", "O", "O", "O", "O", "O", "O", "O", "O", "O", "O", "O", "O", "O", "O", "O", "O", "O", "O", "O", "Al", "Al", "Al", "Al", "Ga", "Ga", "Ga", "Ga", "Ga", "Ga", "Ga", "Ga", "Ga", "Ga", "Ga", "Ga", "Ga", "Ga", "Ga", "Ga", "Ga", "Ga", "Ga", "Ga", "Ga", "Ga", "Ga", "Ga", "O", "O", "O", "O", "O", "O", "O", "O", "O", "O", "O", "O", "O", "O", "O", "O", "O", "O", "O", "O", "O", "O", "O", "O", "O", "O", "O", "O", "O", "O", "O", "O", "O", "O", "O", "O", "O", "O", "O", "O", "O", "O", "In", "In", "In", "Ga", "Ga", "Ga", "Ga", "Ga", "Ga", "Ga", "Ga", "Ga", "Ga", "Ga", "Ga", "Ga", "Ga", "Ga", "Ga", "Ga", "Ga", "Ga", "Ga", "Ga", "Ga", "Ga", "Ga", "Ga"], "cell": [[5.861, 0.0, 0.0], [-2.865968, 12.101253, 0.0], [0.0, 0.0, 21.26139]], "positions": [[0.181627, 1.929902, -0.032847], [0.18678, 1.990962, 2.971654], [0.181142, 2.006636, 5.975404], [0.180807, 1.937418, 8.971106], [2.842168, 2.169542, 2.97588], [2.84151, 2.172142, 5.975404], [2.833164, 2.147368, 8.96301], [0.099124, 6.031762, -0.003927], [0.076107, 5.984592, 2.985375], [0.075938, 5.980191, 5.975404], [0.101632, 6.033609, 8.944853], [2.897721, 6.027938, 2.976309], [2.903141, 6.020747, 5.975404], [2.909484, 6.047011, 8.997433], [0.175848, 9.993644, -0.025508], [0.176226, 9.988664, 2.981714], [0.178093, 9.990982, 5.975404], [0.178146, 9.996326, 8.964709], [2.82377, 10.154109, 2.978068], [2.82777, 10.147213, 5.975404], [2.820476, 10.130794, 8.981246], [4.340066, 0.051237, 1.473002], [4.346178, 0.060769, 4.481553], [4.343718, 0.05439, 7.469273], [1.645374, 3.970449, 1.482894], [1.650901, 3.969195, 4.481553], [1.650718, 3.971145, 7.463448], [1.590862, 3.928309, 10.33982], [4.193741, 4.123795, 1.511004], [4.19636, 4.103343, 4.481553], [4.198861, 4.115386, 7.440451], [-1.281378, 7.99345, 1.477676], [-1.277229, 7.987521, 4.481553], [-1.282005, 7.996924, 7.469161], [-1.245439, 8.032301, 10.478859], [1.386984, 8.144133, 1.478641], [1.385032, 8.133473, 4.481553], [1.388119, 8.141767, 7.467517], [-1.335122, 12.065596, 1.467568], [-1.33538, 12.086793, 4.481553], [-1.336777, 12.069486, 7.479601], [-1.360097, 12.032603, 10.496613], [3.017465, 4.131245, 0.03925], [3.020999, 4.138287, 2.995942], [3.021919, 4.137242, 5.975404], [3.017188, 4.129677, 8.902812], [-0.041819, 7.942261, 2.980073], [-0.037841, 7.935329, 5.975404], [-0.034197, 7.973755, 8.961274], [1.419789, 1.925087, 1.467253], [1.422681, 1.946357, 4.481553], [1.419633, 1.924005, 7.479061], [1.597276, 10.185069, 1.473431], [1.593806, 10.186266, 4.481553], [1.595797, 10.188235, 7.472521], [1.594234, 10.184047, 10.491653], [4.393783, 1.09924, -0.040932], [4.413119, 1.117293, 2.973269], [4.413453, 1.128201, 5.975404], [4.39557, 1.103253, 8.979723], [-1.403502, 11.017413, 2.978825], [-1.403516, 11.016204, 5.975404], [-1.413124, 11.000007, 8.978324], [0.002863, 4.93328, 1.478585], [0.00418, 4.910825, 4.481553], [0.005424, 4.925417, 7.474501], [2.959031, 7.092839, 1.470821], [2.962186, 7.093103, 4.481553], [2.960924, 7.094482, 7.475459], [2.979163, 7.184577, 10.462669], [0.142047, 1.915924, 12.007324], [0.136097, 1.854593, 15.087429], [0.13892, 1.904474, 18.179752], [2.761697, 1.977346, 12.010449], [2.745886, 1.959608, 15.087429], [2.758717, 1.974826, 18.170687], [2.833624, 2.149599, -0.024079], [0.101826, 6.008122, 11.980946], [0.1395, 6.067991, 15.087429], [0.099687, 6.012436, 18.208192], [2.934359, 6.254191, 12.040384], [2.956919, 6.281229, 15.087429], [2.934315, 6.253347, 18.145609], [2.906014, 6.048662, -0.056804], [0.182823, 10.002712, 11.999404], [0.186594, 10.015025, 15.087429], [0.180753, 10.000151, 18.190393], [2.814322, 10.122737, 12.01843], [2.810455, 10.108569, 15.087429], [2.808241, 10.127533, 18.171125], [2.818251, 10.13402, -0.041968], [4.336808, 0.028795, 10.478375], [4.330345, 0.005978, 13.546205], [4.326819, 0.004316, 16.630919], [4.331107, 0.027723, 19.716347], [1.528632, 3.886565, 13.528989], [1.513977, 3.885846, 16.630919], [1.587442, 3.926436, 19.845067], [4.301588, 4.080534, 10.266092], [4.409334, 4.041165, 13.525571], [4.414574, 4.054143, 16.630919], [4.29298, 4.088354, 19.920657], [-1.202855, 8.074294, 13.543607], [-1.205242, 8.082825, 16.630919], [-1.246316, 8.027245, 19.714872], [1.380999, 8.169515, 10.478456], [1.375816, 8.201243, 13.542828], [1.381438, 8.207431, 16.630919], [1.380678, 8.16813, 19.715148], [-1.383338, 11.999602, 13.552824], [-1.386282, 11.984936, 16.630919], [-1.361151, 12.031223, 19.698678], [3.047192, 4.145416, 11.947057], [3.024133, 4.14363, 15.087429], [3.045909, 4.140307, 18.225207], [-0.021806, 7.983402, 11.997062], [-0.011925, 8.022356, 15.087429], [-0.025144, 7.988093, 18.189699], [-0.037685, 7.973121, -0.020982], [1.373122, 1.880405, 10.487761], [1.328402, 1.843692, 13.553891], [1.319384, 1.822645, 16.630919], [1.368499, 1.881818, 19.707102], [1.594017, 10.183818, 13.546637], [1.597009, 10.188692, 16.630919], [1.593601, 10.180863, 19.70484], [4.381355, 1.028791, 12.017381], [4.357974, 1.011979, 15.087429], [4.376303, 1.018202, 18.16999], [-1.415696, 10.988456, 12.016211], [-1.42324, 10.978329, 15.087429], [-1.418039, 10.984955, 18.177566], [-1.413685, 11.003109, -0.037318], [0.034803, 4.973927, 10.437102], [0.064076, 5.033309, 13.548827], [0.061855, 5.051211, 16.630919], [0.031749, 4.977201, 19.758428], [3.002547, 7.287551, 13.553163], [3.004398, 7.287177, 16.630919], [2.977395, 7.177876, 19.731229]]}}, "run_times": ["r²SCAN relaxation of a strained layer in the DFT code, 2 runs (20 atoms): 53 to 73 s each on 16 vCPUs (Intel Xeon).", "r²SCAN bands and permittivity of a strained layer in the DFT code, 2 runs (20 atoms): 154 to 160 s each on 16 vCPUs (AMD EPYC, Intel Xeon).", "r²SCAN, HSE06, dielectric-dependent hybrid and spin–orbit levels of a strained layer in the DFT code, 2 runs (20 atoms): 126 to 131 s each on 16 vCPUs (AMD EPYC, Intel Xeon).", "r²SCAN relaxation of the superlattice (140 atoms): 121 s on 16 vCPUs (AMD EPYC)."]}